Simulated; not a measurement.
{"formula": "LiSrAl3N4", "space_group": "P-1", "property": "Seebeck coefficient against doping and temperature", "of": {"carriers": "holes"}, "method": {"name": "Boltzmann equation at a constant relaxation time, on r²SCAN's bands with spin–orbit coupling", "program": "The DFT code and BoltzTraP2 26.3.1", "known_error": "In our only tests with gaps over 1 eV in r²SCAN, on three oxides and TiCoSb, whose gaps reach 2.2 eV, it fell short of all 14 measured coefficients, typically by a third. Our checks add no k-points between the lines that a note describes, so a value can occasionally be off by several times what they show, above all where many bands cross near an edge, as in a supercell."}, "notes": ["Each mass is that of one parabolic band with as many holes and the same conductivity or Seebeck coefficient.", "The values without an axis are for grains of all orientations side by side. In so low a symmetry the axes are the conductivity's principal ones, which are found anew at each doping and temperature.", "While one sign of carrier conducts, the coefficient depends on how the relaxation time changes with energy, and not on its length. The second set of values has scattering in proportion to the density of states, which in doped crystals missed measurements by more, nearly always falling short, and sometimes had the wrong sign.", "The highest power factor is sought among the dopings of 10¹⁷ to 10²¹ per cm³ that give the coefficient the carriers' own sign, and leave the Fermi level within 0.5 eV of the gap.", "Doping only moves the Fermi level in the static crystal's bands, which is crude at 10²¹ per cm³. Phonon drag and polarons are left out, and whether the crystal can be so doped or so heated isn't calculated.", "The remaining notes are on the crystal's structure and ground state.", "The gap in r²SCAN is typically 20 to 30% too narrow, by our tests."], "values": {"net_doping_per_cm3": [1e+18, 1e+19, 1e+20, 1e+21], "seebeck_coefficient_microvolt_per_K": {"300 K": [578, 380, 192, 47], "600 K": [665, 467, 272, 101], "900 K": [724, 526, 329, 148]}, "seebeck_coefficient_with_scattering_by_density_of_states_microvolt_per_K": {"300 K": [525, 328, 144, 2], "600 K": [608, 410, 214, 35], "900 K": [660, 462, 265, 76]}, "seebeck_coefficient_by_axis_microvolt_per_K": {"best conducting": {"300 K": [577, 379, 191, 41], "600 K": [661, 463, 267, 118], "900 K": [732, 534, 340, 168]}, "second": {"300 K": [577, 380, 190, 59], "600 K": [670, 472, 278, 93], "900 K": [721, 522, 324, 136]}, "third": {"300 K": [579, 382, 194, 43], "600 K": [664, 466, 270, 91], "900 K": [717, 518, 321, 136]}}, "conductivity_over_relaxation_time_1e18_per_ohm_m_s": {"300 K": [0.021, 0.21, 2.0, 15], "600 K": [0.017, 0.16, 1.6, 12], "900 K": [0.012, 0.12, 1.1, 8.9]}, "conductivity_over_relaxation_time_by_axis_1e18_per_ohm_m_s": {"best conducting": {"300 K": [0.024, 0.24, 2.3, 16], "600 K": [0.018, 0.18, 1.8, 13], "900 K": [0.013, 0.13, 1.2, 10]}, "second": {"300 K": [0.022, 0.21, 2.1, 14], "600 K": [0.017, 0.17, 1.6, 12], "900 K": [0.012, 0.12, 1.2, 9.0]}, "third": {"300 K": [0.018, 0.18, 1.8, 13], "600 K": [0.014, 0.14, 1.4, 9.9], "900 K": [0.0099, 0.099, 0.96, 7.3]}}, "fermi_level_below_the_valence_band_top_eV": {"300 K": [-0.11, -0.05, 0.02, 0.16], "600 K": [-0.28, -0.16, -0.04, 0.13], "900 K": [-0.49, -0.31, -0.13, 0.08]}, "conductivity_mass_in_electron_masses": {"300 K": [1.3, 1.3, 1.4, 1.9], "600 K": [1.7, 1.7, 1.8, 2.4], "900 K": [2.4, 2.4, 2.5, 3.2]}, "seebeck_mass_in_electron_masses": {"300 K": [1.9, 1.9, 1.9, 1.6], "600 K": [1.9, 1.9, 1.9, 1.8], "900 K": [2.0, 2.0, 2.0, 2.0]}, "highest_power_factor_over_relaxation_time_1e10_W_per_m_K2_s": {"300 K": 7.9, "600 K": 15, "900 K": 20}, "doping_at_that_power_factor_per_cm3": {"300 K": 2e+20, "600 K": 4e+20, "900 K": 7e+20}, "seebeck_coefficient_at_that_power_factor_microvolt_per_K": {"300 K": 149, "600 K": 171, "900 K": 178}, "gap_of_these_bands_eV": 3.45}, "structure": {"cell": {"a": 5.838, "b": 7.473, "c": 9.917, "alpha": 83.63, "beta": 76.83, "gamma": 79.59}, "sites": [["Li", "2i", 0.0313, 0.1738, 0.3881], ["Li", "2i", 0.2897, 0.3203, 0.8552], ["Sr", "2i", 0.4762, 0.1159, 0.1283], ["Sr", "2i", 0.4957, 0.366, 0.3727], ["Al", "2i", 0.031, 0.939, 0.1244], ["Al", "2i", 0.0524, 0.4543, 0.6232], ["Al", "2i", 0.0635, 0.7035, 0.8669], ["Al", "2i", 0.3216, 0.057, 0.6003], ["Al", "2i", 0.325, 0.5597, 0.1019], ["Al", "2i", 0.3318, 0.7915, 0.3525], ["N", "2i", 0.1144, 0.4171, 0.2202], ["N", "2i", 0.1263, 0.145, 0.9957], ["N", "2i", 0.1507, 0.6324, 0.4716], ["N", "2i", 0.1589, 0.9093, 0.7387], ["N", "2i", 0.3018, 0.7908, 0.1674], ["N", "2i", 0.331, 0.2952, 0.6438], ["N", "2i", 0.3373, 0.0228, 0.4117], ["N", "2i", 0.3488, 0.5686, 0.9075]], "relaxed_in": "r²SCAN", "starting_structure": "a calculated one from the Materials Project"}, "ground_state": {"method": "r²SCAN", "program": "dft", "energy_above_hull_meV_per_atom": 0, "magnetic_order": "none"}, "notes_on_the_results": {"notes": ["The bands have a gap of 3.45 eV, against a gap of 3.45 eV without spin–orbit coupling.", "Within 0.3 eV of their top, the valence bands have maxima at a point near k = (0.12, 0.33, 0.5) (2 valleys), at the zone-boundary point k = (0, 0.5, 0.5) (one valley, 0.20 eV lower) and at the zone-boundary point k = (0, 0, 0.5) (one valley, 0.21 eV lower). Here k is in the reciprocal axes of the conventional cell. Valleys with a barrier of under 15 meV between them count as one. Where two bands cross, the interpolation can make the crossing look like a valley.", "The sums count the calculated bands' states within 1.2 eV of the band edges, with BoltzTraP2's limit on the Fermi function's argument (fd._FD_XMAX) set to 60. For the second set, our script finds the mean squared velocity at each energy in bins of 0.005 meV, on up to eight randomly shifted k-meshes.", "BoltzTraP2 interpolated the bands from 1,908 k-points that symmetry leaves distinct, and misses further points near the edges by about 1 meV. The crystal's lattice planes lie up to 9.6 Å apart, so each k-point near a band edge was put on a line of 16 across the zone, at right angles to those planes. As a check, the sums were repeated with lines of half as many, and with a Fourier series that is smoother from one line to the next, each time with other random shifts. That changes the given tables of Seebeck coefficients and conductivities by 2% or less, with a coefficient's size taken as at least 86 μV/K and at most 500."]}, "run_times": {"this_property": ["r²SCAN+SOC single point with band energies, 4 runs (36 atoms, 30 k-points): from 47 s (bands at 53 k-points) to 3.5 min (bands at 132 k-points) on 16 vCPUs (Intel Xeon), summing to 8.3 min.", "r²SCAN+SOC single point with band energies, 7 runs (36 atoms, 30 k-points): from 3.3 min to 4.9 min (both of those: bands at 226 k-points) on 16 vCPUs (Intel Xeon), summing to 26 min.", "BoltzTraP2, band interpolation and Boltzmann transport, 3 runs (36 atoms, 20 bands): from 41 s (956 irreducible k-points) to 54 s (1,908 irreducible k-points) on 4 vCPUs (Intel Xeon), summing to 2.4 min.", "BoltzTraP2, band interpolation and search for valleys (36 atoms, 20 bands, 333 irreducible k-points): 3 s on 4 vCPUs (Intel Xeon).", "Together these used 9.4 vCPU-hours."]}}